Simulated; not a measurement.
{"formula": "Ba4MnGa2S6F4", "space_group": "Cmce", "property": "surface energy and band edges", "of": {"face": "(0 0 1)", "termination": "half a plane of F, with Ga at 0.98 Å beneath it as cut"}, "method": {"name": "r²SCAN on a slab, with HSE06 for the band edges that are marked so", "program": "dft", "known_error": "Magnets with a gap are untested, and on ten faces of other crystals ionisation energies were on average 0.8 eV too low in r²SCAN and 0.4 eV off in HSE06, and up to 1.7 and 1.1 too low."}, "notes": ["The slab was started in the crystal's magnetic order, and no other was tried at the face.", "The moments are sizes, for each element's outermost atoms, however deep those lie. Each is within a sphere whose radius is about 0.4 of its atom's shortest bond, so a change in that bond at the face changes the value by that alone.", "The cut leaves half of one plane on each side, and a face that ends in a whole plane can have very different values.", "The cut breaks 6.9 Ba–F (2.65 to 2.66 Å), 6.9 Ba–S (3.74 Å) and 3.5 Ga–S (2.31 Å) bonds per nm², for the two new faces together.", "The slab's atoms weren't shaken in DFT, so any distortion that orders the orbitals at the face may have been missed. In our tests with a U on six faces whose ions have a choice of orbitals, shaking lowered two surface energies, by 12 and 23%.", "The slab is bare and stoichiometric. A learned potential (PET-OMat) chose its cut and starting positions, from which r²SCAN relaxed it, with its middle held. A reconstruction may have been missed.", "The remaining notes are on the crystal's structure and ground state.", "r²SCAN can choose the wrong magnetic order, or give one to a crystal that really has none."], "caution": "The crystal's structure or ground state is in some doubt; see the notes after the results.", "values": {"surface_energy_J_per_m2": 0.53, "ionisation_energy_eV": 5.19, "electron_affinity_eV": 2.52, "ionisation_energy_hse06_eV": 5.84, "electron_affinity_hse06_eV": 1.96, "gap_at_face_eV": 2.67, "tensile_surface_stress_averaged_over_directions_N_per_m": 0.1, "outer_atoms_move_out_from_slab_middle_A": {"F": -0.3}, "moment_within_spheres_of_topmost_atoms_μB": {"Mn": 4.37}, "their_moment_within_spheres_in_the_crystal_μB": {"Mn": 4.4}}, "structure": {"cell": {"a": 18.794, "b": 6.157, "c": 12.826}, "sites": [["Ba", "16g", 0.1724, 0.2341, 0.3744], ["Mn", "4a", 0, 0, 0], ["Ga", "8f", 0, 0.1438, 0.6737], ["S", "8f", 0, 0.2305, 0.3431], ["S", "16g", 0.1, 0.2235, 0.1029], ["F", "8d", 0.2475, 0, 0], ["F", "8e", 0.25, 0.4827, 0.25]], "relaxed_in": "r²SCAN", "starting_structure": "a measured one from the Crystallography Open Database", "slab": {"atoms": 136, "thickness_A": 25.7, "surface_cell": {"a": 9.89, "b": 12.31, "gamma": 71.9}}}, "ground_state": {"method": "r²SCAN", "program": "dft", "energy_above_hull_meV_per_atom": 0, "magnetic_order": "antiferromagnetic"}, "notes_on_the_results": {"notes": ["The remaining notes are on the crystal's structure and ground state.", "Without a U, the gap in r²SCAN of a compound with moments on an open d shell can be several times too narrow."]}, "run_times": {"this_property": ["The learned potential PET-OMat, first guess at the structure, which DFT may not use (68 atoms): 10 s on 4 vCPUs (AMD EPYC).", "The learned potential PET-OMat, screening and relaxations of candidate slabs, 5 runs: from 12 s (at most 96 atoms) to 5.4 min (at most 200 atoms, 7 faces) on 16 vCPUs (AMD EPYC), summing to 12 min.", "r²SCAN single point, 15 runs (spin-polarised): from 28 s (68 atoms, 2 k-points, cell with vacuum) to 15 min (204 atoms, 4 k-points, cell with vacuum) on 16 vCPUs (AMD EPYC), summing to 77 min.", "r²SCAN single point, 5 runs (spin-polarised): from 5.0 min (68 atoms, 180 k-points) to 50 min (204 atoms, 25 k-points, cell with vacuum) on 32 vCPUs, summing to 2.5 h.", "r²SCAN relaxation in a fixed cell, 5 runs (spin-polarised, cell with vacuum): from 96 s (68 atoms, 4 k-points, 6 steps) to 8.5 min (136 atoms, 4 k-points, 8 steps) on 16 vCPUs (AMD EPYC), summing to 22 min.", "r²SCAN relaxation in a fixed cell (204 atoms, 4 k-points, spin-polarised, cell with vacuum, 8 steps): 9.4 min on 32 vCPUs (AMD EPYC).", "r²SCAN single point with band energies, 4 runs (spin-polarised): from 28 s (68 atoms, 6 k-points, bands at 1 k-point) to 31 min (204 atoms, 4 k-points, bands at 14 k-points, cell with vacuum) on 16 vCPUs (AMD EPYC), summing to 72 min.", "HSE06 single point with band energies (68 atoms, 4 k-points, bands at 2 k-points, spin-polarised): 2.4 min on 32 vCPUs (AMD EPYC).", "HSE06 single point, 2 runs (spin-polarised, cell with vacuum): 2.8 min (68 atoms, 2 k-points) and 5.3 min (136 atoms, 1 k-point) on 16 vCPUs (AMD EPYC).", "Together these used 138 vCPU-hours.", "These runs were for 6 cuts of its faces together."]}}